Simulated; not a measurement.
{"formula": "Rb2SnBrCl5", "space_group": "I4mm", "property": "Bader charges", "method": {"name": "r²SCAN+rVV10, with Bader's analysis of the density", "program": "our DFT code", "known_error": "In our tests on over 100 crystals, our DFT code's and VASP's mean charges of an element differed by 0.01 e in the median, and by about 0.3 e at most, in perchlorates, where our DFT code's match a calculation with all the electrons."}, "notes": ["A Bader charge is not an oxidation state: in a salt it's usually smaller, and in an alloy it also counts how the atoms share the space.", "Our own script averages the atoms' charges, and gives any maximum of the density on a bond between two like atoms of a non-metal or metalloid to those atoms.", "The values leave out spin–orbit coupling.", "The remaining notes are on the crystal's structure and ground state.", "The gap of a halide in r²SCAN+rVV10 is typically 25 to 35% too narrow, by our tests."], "structure": {"cell": {"a": 7.16, "c": 10.134}, "sites": [["Rb", "4b", 0, 0.5, 0], ["Sn", "2a", 0, 0, 0.2499], ["Br", "2a", 0, 0, 0.5057], ["Cl", "2a", 0, 0, 0.0087], ["Cl", "8c", 0.2417, 0.2417, 0.2503]], "relaxed_in": "r²SCAN+rVV10", "starting_structure": "a calculated one from the Alexandria database"}, "values": {"mean_charges_e": {"Rb": 0.88, "Sn": 2.08, "Br": -0.58, "Cl": -0.65}, "mean_basin_volumes_Å3": {"Rb": 27.9, "Sn": 12.6, "Br": 34.9, "Cl": 31.3}}, "ground_state": {"method": "r²SCAN+rVV10", "program": "our DFT code", "energy_above_hull_meV_per_atom": 4, "magnetic_order": "none"}, "run_times": {"this_property": ["Our DFT code, r²SCAN+rVV10 single point with Bader charges (9 atoms, 144 k-points): 29 s on 4 vCPUs (Intel Xeon)."]}}